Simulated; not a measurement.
{"formula": "BaCaCuO3", "space_group": "C2/m", "property": "magnetic ground state among collinear orders", "method": {"name": "r²SCAN", "program": "dft", "known_error": "On insulators without a U in our tests, it told rightly whether a magnet has a net moment or is an antiferromagnet in 124 of 135, missed measured ordered moments by 0.4 μB on average, and gave an order to 9 of 22 that really have none. Its competing phases and elements may have used one too. Put on one zero, their energies agreed within 0.13 meV per atom in nine of ten, but about one magnetic run in fifty ended in another state."}, "notes": ["The moments are spins alone, and a site's is that within a sphere whose radius is about 0.4 of its atom's shortest bond.", "A label such as O2 counts that element's sites, in the structure's order."], "caution": "Some of these results are doubtful; see the notes after them.", "structure": {"cell": {"a": 12.998, "b": 3.91, "c": 7.148, "beta": 105.47}, "sites": [["Ba", "4i", 0.1447, 0, 0.0771], ["Ca", "4i", 0.1484, 0, 0.5685], ["Cu", "4i", 0.498, 0, 0.7137], ["O", "4i", 0.001, 0, 0.2859], ["O", "4i", 0.3418, 0, 0.6483], ["O", "4i", 0.3481, 0, 0.2024]], "relaxed_in": "r²SCAN", "starting_structure": "a calculated one from the Alexandria database"}, "values": {"magnetic_order": "antiferromagnetic", "kind_of_order_is_decided_in_this_method": true, "net_moment_μB_per_formula_unit": 0.0, "site_moments_μB": {"Cu": [0.45, -0.45], "O2": [0.06, -0.06], "O3": [0.07, -0.07]}, "list_of_orders": [{"order": "the ground state's order (spins opposed in all of the Cu–Cu pairs at 3.08 Å, all at 3.92 Å and all at 4.07 Å)", "energy_meV_per_magnetic_atom": -59}, {"order": "spins opposed in all of the Cu–Cu pairs at 3.08 Å, all at 3.92 Å and none at 4.07 Å", "energy_meV_per_magnetic_atom": -59}, {"order": "spins opposed in none of the Cu–Cu pairs at 3.08 Å, all at 3.92 Å and all at 4.07 Å", "energy_meV_per_magnetic_atom": -58}, {"order": "spins opposed in none of the Cu–Cu pairs at 3.08 Å, all at 3.92 Å and none at 4.07 Å", "energy_meV_per_magnetic_atom": -58}, {"order": "no moments", "energy_meV_per_magnetic_atom": 0}]}, "ground_state": {"method": "r²SCAN", "program": "dft", "energy_above_hull_meV_per_atom": 39}, "notes_on_the_results": {"notes": ["By their coarse meshes of k-points, the list's energies can be several meV off.", "Spins are opposed in all of the Cu–Cu pairs at 3.07 Å and in all at 3.91 Å. The pairs that O bridges at over 140° are Cu–O–Cu at 3.91 Å (179°), all opposed.", "This is the lowest state found from 15 collinear starts. The list's distances and energies, per Cu, are from rougher runs with fewer k-points, on the structure relaxed from parallel spins. With the two compared states relaxed and with the full k-points, this state lies 67 meV per Cu below the state without moments. In the list, the state at 0 is a metal.", "Without a U, the gap in r²SCAN of a compound with moments on an open d shell can be several times too narrow."]}}